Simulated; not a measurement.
{"formula": "BaPbSi2O6", "space_group": "Cmcm", "property": "surface energy and band edges", "of": {"face": "(1 3 0)", "termination": "2 O (out of Si2O2), with O at 1.18 Å, 2 Si (out of Si2O2) at 1.40 Å and Pb at 1.54 Å beneath it as cut"}, "method": {"name": "r²SCAN on a slab, with HSE06 for the band edges that are marked so", "program": "dft", "known_error": "In our tests on ten faces, ionisation energies were on average 0.4 eV off in HSE06 and 0.8 in r²SCAN, and up to 1.1 and 1.7 too low (MgO), and seven faces' affinities 0.3 and 0.4 eV off on average, and up to 0.9 and 1.2; the surface energy is untested."}, "notes": ["The band edges are the crystal's own, and leave out the face's states in the gap.", "The cut isn't flat, but goes round some atoms.", "The cut breaks 16.8 Ba–O (2.85 to 3.13 Å) and 4.8 Pb–O (2.33 Å) bonds per nm², for the two new faces together.", "The slab is bare and stoichiometric. A learned potential (PET-OMat) chose its cut and starting positions, from which r²SCAN relaxed it, with its middle held. A reconstruction may have been missed.", "The remaining notes are on the crystal's structure and ground state.", "The gap in r²SCAN is typically 20 to 30% too narrow, by our tests.", "With spin–orbit coupling a gap in r²SCAN is usually too narrow, so it needn't be nearer the real one than the gap without."], "caution": "Some of these results are doubtful; see the notes after them.", "structure": {"cell": {"a": 5.527, "b": 15.481, "c": 7.326}, "sites": [["Ba", "4c", 0, 0.281, 0.25], ["Pb", "4c", 0, 0.5743, 0.25], ["Si", "8f", 0, 0.1043, 0.5298], ["O", "4a", 0, 0, 0], ["O", "4c", 0, 0.876, 0.25], ["O", "16h", 0.2422, 0.1476, 0.0504]], "relaxed_in": "r²SCAN", "starting_structure": "a measured one from the Crystallography Open Database", "slab": {"atoms": 100, "thickness_A": 18.9, "surface_cell": {"a": 7.33, "b": 11.34, "gamma": 90.0}}}, "values": {"surface_energy_J_per_m2": 0.83, "ionisation_energy_eV": 6.42, "electron_affinity_eV": 2.01, "ionisation_energy_hse06_eV": 6.93, "electron_affinity_hse06_eV": 1.79, "gap_at_face_eV": 4.28, "filled_surface_states_above_valence_top_eV": 0.13, "tensile_surface_stress_averaged_over_directions_N_per_m": -0.4, "outer_atoms_move_out_from_slab_middle_A": {"O": -0.66}}, "ground_state": {"method": "r²SCAN", "program": "dft", "energy_above_hull_meV_per_atom": 0, "magnetic_order": "none"}, "notes_on_the_results": {"notes": ["Relaxing moves O atoms by up to 1.3 Å, so the values are of a face that has rearranged, and may no longer end as it was cut.", "The surface stress isn't converged with thickness: a thinner slab gives -0.7 N/m.", "The values leave out spin–orbit coupling, which takes the crystal's gap from 4.41 to 4.21 eV, and can move both band edges."]}, "run_times": {"this_property": ["The learned potential PET-OMat, first guess at the structure, which DFT may not use (20 atoms): 11 s on 4 vCPUs (AMD EPYC).", "The learned potential PET-OMat, screening and relaxations of candidate slabs, 3 runs (at most 128 atoms): from 7.4 min (1 face) to 22 min (13 faces) on 16 vCPUs (AMD EPYC), summing to 37 min.", "r²SCAN relaxation in a fixed cell, 6 runs (cell with vacuum): from 17 s (60 atoms, 9 k-points, 2 steps) to 72 s (100 atoms, 6 k-points, 8 steps) on 16 vCPUs (AMD EPYC), summing to 3.5 min.", "r²SCAN single point, 6 runs: from 13 s (20 atoms, 45 k-points) to 48 s (40 atoms, 12 k-points, cell with vacuum) on 4 vCPUs, summing to 2.5 min.", "r²SCAN single point, 6 runs (cell with vacuum): from 16 s (40 atoms, 9 k-points) to 41 s (100 atoms, 6 k-points) on 16 vCPUs (AMD EPYC), summing to 2.2 min.", "r²SCAN single point with band energies, 3 runs (cell with vacuum): from 33 s (60 atoms, 12 k-points, bands at 22 k-points) to 99 s (100 atoms, 6 k-points, bands at 14 k-points) on 16 vCPUs (AMD EPYC), summing to 3.1 min.", "r²SCAN single point with band energies (20 atoms, 36 k-points, bands at 1 k-point): 9 s on 4 vCPUs (Intel Xeon).", "HSE06 single point with band energies (20 atoms, 36 k-points, bands at 4 k-points): 26 s on 16 vCPUs (AMD EPYC).", "HSE06 single point, 3 runs (cell with vacuum): from 37 s (40 atoms, 6 k-points) to 83 s (60 atoms, 4 k-points) on 16 vCPUs (AMD EPYC), summing to 2.7 min.", "Together these used 13 vCPU-hours.", "These runs were for 3 cuts of its faces together."]}}